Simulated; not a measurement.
{"formula": "Zr6FeGe2", "space_group": "P-62m", "property": "magnetocrystalline anisotropy and orbital moments", "method": {"name": "r²SCAN with spin–orbit coupling, in the projected form, by second variation, summed by tetrahedra", "program": "dft", "known_error": "On 20 ferromagnetic metals in our tests, given their measured structures and orders, it had the measured easy direction for 16 and the anisotropy constant within a factor of two for 10, but another order can reverse its sign. r²SCAN has no unique form for spins that can tilt. On 60 random magnets with small cells, in the DFT code but with smearing, older PAW data and coarser k-meshes, the spin–orbit part in its multicollinear form, which we trust less, differed from the projected form's by a median of 21%, and had the other sign for 6. In the projected form, second variation came within 10% of self-consistent runs for 56 of the 58 of those that had both."}, "notes": ["The anisotropy is for 0 K, and includes the dipolar energy. We haven't tested the orbital moments against measurements.", "An element's sites are numbered as they come in the structure.", "The remaining notes are on the crystal's structure and ground state.", "r²SCAN puts the magnetic metals Cr, Fe and Co too low in energy beside many of their compounds, so one that has been made can seem unstable, most of all where that element is among its competing phases.", "r²SCAN can give a metal moments that are too large, or that the real one lacks, and can choose the wrong order."], "caution": "The crystal's structure or ground state is in some doubt; see the notes after the results.", "structure": {"cell": {"a": 7.473, "c": 3.71}, "sites": [["Zr", "3f", 0.4111, 0, 0], ["Zr", "3g", 0.7525, 0, 0.5], ["Fe", "1a", 0, 0, 0], ["Ge", "2d", "1/3", "2/3", 0.5]], "relaxed_in": "r²SCAN", "starting_structure": "a calculated one from the Alexandria database"}, "values": {"anisotropy_constant_MJ_per_m3": -0.059, "anisotropy_energy_meV_per_magnetic_atom": -0.067, "easy_plane_at_right_angles_to": "c", "direction_is_clear_of_the_k_point_error": true, "spin_magnetisation_T": 0.19, "orbital_moments_μB": {"spins along c": {"Zr1": -0.003, "Fe": 0.042}, "spins along a": {"Zr1": -0.009, "Fe": 0.034}}}, "ground_state": {"method": "r²SCAN", "program": "dft", "energy_above_hull_meV_per_atom": 68, "magnetic_order": "ferromagnetic", "kind_of_order_is_decided_in_this_method": false}, "notes_on_the_results": {"notes": ["Spin–orbit coupling is added to the collinear state by second variation. In r²SCAN the spin moments within atomic spheres are Zr1 0.15, Fe 2.12 μB.", "The spins lie in the plane at right angles to c. Along c they cost 0.067 meV per magnetic atom more, so K = −0.059 MJ/m³, to within about 0.015 from the k-points and how they are summed.", "In meV per magnetic atom, the energy along a less that along c is made of −0.076 from spin–orbit coupling in second variation with smearing, +0.007 from removing the smearing and +0.002 from the dipolar fields between the atoms (without a sample's shape). Half the change in each element's spin–orbit energy is Zr −0.019, Fe −0.008, Ge −0.049. That splits what two elements cause together equally between them, and would add up to the first part if second order were exact.", "Orbital moments are means over a site's atoms, projected on orthogonalised (Löwdin) atomic orbitals, in second variation, and positive where parallel to the atom's spin.", "The anisotropy field 2|K|/M would be 0.78 T, but no field, magnetic hardness or energy product is given as a value where μ₀M is under 0.2 T.", "The dipolar part is summed over the spin density of the run without spin–orbit coupling. It leaves out each atom's field on itself, taking an atom to be all the points that lie nearest to it. With touching spheres as the atoms, it would be +0.000 meV per magnetic atom, in place of +0.002.", "In its projected form, r²SCAN sees the spin density only along the direction that is being tested, so a tilt of the spins away from that direction has no exchange field.", "The finest k-mesh has 2,000 points. The directions' energies are summed on it by tetrahedra, which have no smearing but converge more slowly with the k-mesh. The density, the spin and orbital moments and the elements' shares have a Gaussian smearing of 0.1 eV. The PAW data and the cutoff, of 561 eV, are the defaults of the DFT code.", "The remaining notes are on the crystal's structure and ground state.", "The magnetic order is undecided, since the lowest states are too close to rank with confidence."]}, "run_times": {"this_property": ["r²SCAN single point (9 atoms, 250 k-points, spin-polarised): 47 s on 4 vCPUs (Intel Xeon).", "NumPy and SciPy, dipolar sum over the spin density: 8 s on 4 vCPUs (Intel Xeon).", "r²SCAN single point with force-theorem magnetic anisotropy, continued from the converged state (9 atoms, 250 k-points, 2,000-point k-mesh for the non-self-consistent bands, spin-polarised): 5.1 min on 4 vCPUs (Intel Xeon).", "Together these used 24 vCPU-minutes."]}}